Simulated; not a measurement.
{"formula": "PdSe", "space_group": "P6_3/mmc", "property": "plasma frequency and Fermi velocity", "method": {"name": "r²SCAN", "program": "The DFT code and BoltzTraP2 26.3.1", "known_error": "In our tests on 28 metals, its plasma frequencies missed the measured ones by 13% in the median and were mostly too high, most of all in the magnets Fe and FeSn, at 1.7 and 2.6 times the measured."}, "notes": ["BoltzTraP2 interpolated the bands from 3825 irreducible k-points. The sums over the Fermi surface are at 300 K, without spin–orbit coupling. The plasma frequency is Drude's, unscreened. All electrons are taken to have one mean free path λ, which isn't calculated. Correlations that make electrons heavier are left out."], "caution": "The crystal's structure or ground state is in some doubt; see the notes after the results.", "structure": {"cell": {"a": 3.833, "c": 5.781}, "sites": [["Pd", "2a", 0, 0, 0], ["Se", "2c", "1/3", "2/3", 0.25]], "relaxed_in": "r²SCAN", "starting_structure": "a calculated one from the Alexandria database"}, "values": {"plasma_frequency_eV": 4.85, "rms_fermi_velocity_1e5_m_per_s": 5.72, "resistivity_times_mean_free_path_1e-16_ohm_m2": 13.5, "lowest_plasma_frequency_eV": 4.18, "highest_plasma_frequency_eV": 5.95, "resistivity_times_mean_free_path_along_best_axis_1e-16_ohm_m2": 8.88, "resistivity_times_mean_free_path_along_worst_axis_1e-16_ohm_m2": 18.2}, "ground_state": {"method": "r²SCAN", "program": "dft", "energy_above_hull_meV_per_atom": 90, "magnetic_order": "none"}, "notes_on_the_results": {"notes": ["The plasma frequency is 4.18 eV in the ab plane and 5.95 along c, with a root mean square of 4.85. On their own k-mesh, these sums have 0.50 states per eV and atom at the Fermi level.", "The resistivity times λ is 18.2 × 10⁻¹⁶ Ω m² in the ab plane and 8.88 along c, with a harmonic mean of 13.5.", "The remaining notes are on the crystal's structure and ground state.", "The crystal lies 90 meV per atom above another structure of this formula, a measured one (COD 8101145) in space group P4_2/mbc."]}, "run_times": {"this_property": ["r²SCAN single point with band energies, 7 runs (4 atoms, 700 k-points): from 5 s (bands at 95 k-points) to 11 s (bands at 320 k-points) on 4 vCPUs (AMD EPYC), summing to 59 s.", "r²SCAN single point with band energies, 3 runs (4 atoms, 700 k-points): from 14 s (bands at 1,368 k-points) to 15 s (bands at 1,913 k-points) on 16 vCPUs, summing to 43 s.", "BoltzTraP2, band interpolation and Boltzmann transport, 4 runs (4 atoms, 4 bands): from 8 s (95 irreducible k-points) to 19 s (1,368 irreducible k-points) on 4 vCPUs (Intel Xeon), summing to 48 s.", "BoltzTraP2, band interpolation and Boltzmann transport (4 atoms, 4 bands, 3,825 irreducible k-points): 85 s on 32 vCPUs (Intel Xeon).", "Together these used 64 vCPU-minutes."]}}